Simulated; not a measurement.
{"formula": "VMo2NiP4", "space_group": "P-3m1", "property": "magnetic ordering temperature, exchange couplings and magnons", "method": {"name": "r²SCAN linear response, with a classical Monte Carlo", "program": "The DFT code and UppASD 6.0.2"}, "notes": ["The spins are turned slightly, with all the electrons free to relax, and the energy is mapped on E = −Σ J e·e over pairs of unit vectors, so a positive J favours parallel spins.", "The model leaves out anisotropy, which can hold a collinear order against a small gain.", "The Curie–Weiss temperature is much rougher than an ordering temperature, and can have the wrong sign where couplings compete.", "A coupling's neighbours are the number of such pairs that an atom of its first site has, on average.", "The remaining notes are on the crystal's structure and ground state.", "r²SCAN can give a metal moments that are too large, or that the real one lacks, and can choose the wrong order."], "caution": "Some of these results are doubtful; see the notes after them.", "values": {"neel_temperature_K": null, "mean_field_temperature_K": null, "curie_weiss_temperature_K": -155, "model_keeps_the_order": false, "magnon_bandwidth_meV": null, "mean_spins_with_what_they_induce_μB": {"V": 0.96}, "chief_couplings": [{"pair": "V–V", "distance_Å": 3.27, "neighbours": 2, "spins": "parallel", "J_meV": -10.6}, {"pair": "V–V", "distance_Å": 3.27, "neighbours": 4, "spins": "opposed", "J_meV": -6.5}, {"pair": "V–V", "distance_Å": 5.67, "neighbours": 2, "spins": "parallel", "J_meV": 1.3}, {"pair": "V–V", "distance_Å": 5.67, "neighbours": 4, "spins": "opposed", "J_meV": 0.0}, {"pair": "V–V", "distance_Å": 6.55, "neighbours": 4, "spins": "parallel", "J_meV": -2.6}, {"pair": "V–V", "distance_Å": 6.55, "neighbours": 2, "spins": "parallel", "J_meV": 1.3}, {"pair": "V–V", "distance_Å": 8.66, "neighbours": 4, "spins": "opposed", "J_meV": -1.3}, {"pair": "V–V", "distance_Å": 8.66, "neighbours": 4, "spins": "opposed", "J_meV": 0.9}, {"pair": "V–V", "distance_Å": 8.66, "neighbours": 4, "spins": "parallel", "J_meV": 0.1}, {"pair": "V–V", "distance_Å": 9.82, "neighbours": 2, "spins": "parallel", "J_meV": 2.7}, {"pair": "V–V", "distance_Å": 9.82, "neighbours": 4, "spins": "opposed", "J_meV": -1.0}, {"pair": "V–V", "distance_Å": 11.8, "neighbours": 4, "spins": "parallel", "J_meV": 0.9}, {"pair": "V–V", "distance_Å": 11.8, "neighbours": 4, "spins": "opposed", "J_meV": 0.4}, {"pair": "V–V", "distance_Å": 11.8, "neighbours": 4, "spins": "opposed", "J_meV": -0.2}, {"pair": "V–V", "distance_Å": 13.14, "neighbours": 12, "spins": "33% opposed", "J_meV": {"from": 0.12, "to": 0.16}}, {"pair": "V–V", "distance_Å": 14.27, "neighbours": 8, "spins": "opposed", "J_meV": 0.6}, {"pair": "V–V", "distance_Å": 14.27, "neighbours": 4, "spins": "parallel", "J_meV": 0.1}]}, "structure": {"cell": {"a": 3.274, "c": 11.849}, "sites": [["V", "1a", 0, 0, 0], ["Mo", "2c", 0, 0, 0.2618], ["Ni", "1b", 0, 0, 0.5], ["P", "2d", "1/3", "2/3", 0.1275], ["P", "2d", "1/3", "2/3", 0.3919]], "relaxed_in": "r²SCAN", "starting_structure": "a calculated one from the Open Quantum Materials Database"}, "ground_state": {"method": "r²SCAN", "program": "dft", "energy_above_hull_meV_per_atom": 4, "magnetic_order": "antiferromagnetic"}, "notes_on_the_results": {"notes": ["In this calculation it is a metal.", "All of one atom's couplings add up to: V +9.58 meV. In such a sum each counts as positive where it favours this order. The model fades them out between 12 and 24 Å, and each sum is of the faded ones, though the chief couplings are given whole. Couplings that aren't listed change these sums markedly. Pairs that the crystal's symmetry relates have different couplings in this order, which no Heisenberg model on a rigid lattice would give. The couplings are therefore averaged, and then add up to: V +5.41 meV. In the model, parallel spins lie 23 meV per spin above this order, with the structure held.", "Cooled in UppASD, the model ends in a spiral or canted state, 12 meV per spin below this order. That gain is 81.8% of the cooled state's energy. In that state the V–V pairs at 3.27 Å that are parallel in this order have a mean cosine of −0.71, and the V–V pairs at 3.27 Å that are opposed in this order have a mean cosine of −0.36. That is for the averaged couplings. With those that were calculated, a small turn lowers this order's energy markedly, so a canted state or another order may lie lower.", "In a classical Monte Carlo (UppASD) the cooled state orders at 52 K, against 114 K in mean field. Since that state isn't the collinear order that was calculated, neither of its temperatures is given as a value. Couplings from small turns may not hold so far from the calculated order, so they suggest only that turning some spins would lower it. Moments this small change their size as they turn, which the model leaves out, so the temperatures may be wrong by a factor of two or more.", "The response is on a k-mesh of 405 points, with a smearing of 0.1 eV.", "A metal's distant couplings converge slowly. In our test on 142 metals of up to 16 atoms, by the force theorem, a k-mesh 1.5 times as fine, with the couplings faded out by 36 Å, changed the mean-field temperature by a median 1%. It changed those stiffnesses and magnon speeds that we would give as values by a median 3%, and one in ten by over 14%, and it reversed the order's stability against small turns in 9 of the metals."]}, "run_times": {"this_property": ["r²SCAN single point (16 atoms, 64 k-points, spin-polarised, light settings): 15 s on 4 vCPUs (AMD EPYC).", "r²SCAN single point with exchange couplings (16 atoms, 405 k-points, spin-polarised): 19 min on 16 vCPUs (Intel Xeon).", "UppASD, classical Heisenberg Monte Carlo temperature scan with the model's ground state (2 spins and 514 couplings per cell, supercells of some thousands of spins): 7.0 min on 2 vCPUs (AMD EPYC).", "Together these used 5.4 vCPU-hours."]}}